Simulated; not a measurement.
{"formula": "C18H18O5", "space_group": "C2", "property": "Bader charges", "method": {"name": "r²SCAN+rVV10, with Bader's analysis of the density", "program": "our DFT code", "known_error": "In our tests on over 100 crystals, our DFT code's and VASP's mean charges of an element differed by 0.01 e in the median, and by about 0.3 e at most, in perchlorates, where our DFT code's match a calculation with all the electrons."}, "notes": ["Sites are numbered by element in the order of the structure's list, and are given only where an element's atoms differ by 0.05 e or more.", "A Bader charge is not an oxidation state: in a salt it's usually smaller, and in an alloy it also counts how the atoms share the space.", "Our own script averages the atoms' charges, and gives any maximum of the density on a bond between two like atoms of a non-metal or metalloid to those atoms.", "The remaining notes are on the crystal's structure and ground state.", "In a crystal of molecules, the gap in r²SCAN+rVV10 was typically 35 to 45% narrower than by G₀W₀ in our tests."], "structure": {"cell": {"a": 15.164, "b": 4.408, "c": 11.772, "beta": 113.61}, "sites": [["C", "4c", 0.0002, 0, 0.9013], ["C", "4c", 0.0137, 0.8046, 0.8053], ["C", "4c", 0.0876, 0.4261, 0.6691], ["C", "4c", 0.1272, 0.2267, 0.6114], ["C", "4c", 0.141, 0.5019, 0.7935], ["C", "4c", 0.2187, 0.1018, 0.6749], ["C", "4c", 0.2332, 0.379, 0.858], ["C", "4c", 0.2287, 0.6806, 0.2005], ["C", "4c", 0.2439, 0.3919, 0.3902], ["H", "4c", 0.0038, 0.9424, 0.7239], ["H", "4c", 0.0165, 0.5202, 0.6193], ["H", "4c", 0.0374, 0.6157, 0.2225], ["H", "4c", 0.0683, 0.1218, 0.1422], ["H", "4c", 0.0584, 0.1686, 0.9366], ["H", "4c", 0.0877, 0.1655, 0.5148], ["H", "4c", 0.1582, 0.5829, 0.1495], ["H", "4c", 0.2051, 0.8387, 0.5137], ["H", "4c", 0.2278, 0.9386, 0.0454], ["O", "2a", 0, 0.8158, 0], ["O", "4c", 0.1103, 0.6892, 0.8597], ["O", "4c", 0.1633, 0.2802, 0.3477]], "relaxed_in": "r²SCAN+rVV10", "starting_structure": "a measured one from the Crystallography Open Database"}, "values": {"mean_charges_e": {"C": 0.26, "H": 0.06, "O": -1.17}, "charges_of_unlike_sites_e": {"C1": 0.51, "C2": 0.44, "C3": -0.03, "C4": -0.05, "C5": 0.55, "C6": -0.02, "C7": -0.01, "C8": -0.02, "C9": 0.99, "H1": 0.05, "H2": 0.06, "H3": 0.08, "H4": 0.06, "H5": 0.03, "H6": 0.07, "H7": 0.09, "H8": 0.04, "H9": 0.09, "O1": -1.13, "O2": -1.16, "O3": -1.2}, "mean_basin_volumes_Å3": {"C": 9.4, "H": 6.3, "O": 15.3}}, "ground_state": {"method": "r²SCAN+rVV10", "program": "our DFT code", "energy_above_hull_meV_per_atom": 228, "magnetic_order": "none"}, "notes_on_the_results": {"notes": ["The remaining notes are on the crystal's structure and ground state.", "Its volume ends 5% smaller than in the measured structure from which it began. The calculation leaves out thermal and zero-point expansion."]}, "run_times": {"this_property": ["Our DFT code, r²SCAN+rVV10 single point with Bader charges (41 atoms, 120 k-points): 26 s on 16 vCPUs (AMD EPYC)."]}}